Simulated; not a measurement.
{"material": "amorphous SiO₂/largely crystalline HfO₂ with an oxide layer of 50% Cs and 50% Te", "family": "dipole layers between amorphous silica and largely crystalline hafnia", "design": {"dopant": "Te", "codopant": "Cs", "share": 50}, "added_cations_1e14_per_cm2": {"Cs": 3.63, "Te": 3.63}, "method": "Learned potentials made this structure. NEP89 quenched the two films, and PET-MAD relaxed them, and then, with every mass set to 25 u, melted the middle of the stack at 5000 K, held it at 3200 K for 4.5 ps, cooled it to 1400 K in 9 ps and then to 100 K, and relaxed it. r²SCAN at 500 eV (PAW, Γ point, dipole correction) then relaxed it for up to 12 steps, towards 0.12 eV/Å. Atoms tagged 0 stayed where the potentials put them, and those tagged 2 moved as one body. The undoped stacks' and crystalline oxides' values were calculated beforehand in the DFT code, with the same PAW files. A threshold shift is the vacuum step of a blank, which is the same stack with a layer of HfO₂, less this stack's.", "check_against_measurements": "This method missed its check: for six elements, differences between mean shifts were 0.32 V off, where 0.25 was allowed and predicting no change gives 0.44. That supports a large change's direction, and not its size. The other quantities are unchecked. No measured shift was compared for Cs. No measured shift was compared for Te.", "limits": "There is no silicon channel, gate metal or fixed charge, and the layer was put at the interface by hand. The potentials have no explicit long-range electrostatics. PET-MAD's energies favour large dipoles more than r²SCAN's do, so it probably exaggerates differences between layers. The slab's free faces can set its gap. The melt's height is fixed by an assumed volume for each oxide, which the added thickness mostly repeats.", "note": "This is one small glass. Its step scatters from glass to glass by 0.6 to 1.2 V, depending on the layer, so only the mean of many is a prediction. A state's shares are as the DFT code divides it among the atoms, and another division would give other shares.", "zero_of_the_shifts": "The blank only adds HfO₂ to HfO₂, which should shift nothing, yet its vacuum step lies 0.26 ± 0.05 V from that of the stack with no layer, for an unknown cause. So the zero of these shifts is unsure by about that much, and those from the blank were mostly more negative than the measured ones.", "threshold_shift_of_all_cells_V": {"mean": -1.445, "standard_error": 0.093, "cells": 127, "mean_from_the_stack_with_no_layer": -1.183}, "r2SCAN": {"vacuum_step_hafnia_less_silica_eV": -0.149, "slab_gap_eV": 2.648, "highest_filled_state_shares": {"O": 0.95, "Si": 0.0, "Hf": 0.05, "Te": 0.0, "Cs": 0.0}, "lowest_empty_state_shares": {"O": 0.4, "Si": 0.0, "Hf": 0.06, "Te": 0.49, "Cs": 0.05}, "threshold_shift_V": -1.117, "largest_force_left_eV_per_angstrom": 0.09, "dopants": {"Cs": {"effective_coordination_number": 5.85, "oxygen_bond_angstrom": 3.116, "share_of_its_oxygens_on_Si": 0.47, "share_of_its_oxygens_on_Hf": 0.47}, "Te": {"effective_coordination_number": 3.51, "oxygen_bond_angstrom": 1.939, "share_of_its_oxygens_on_Si": 0.14, "share_of_its_oxygens_on_Hf": 0.79}}, "Si_O_Si_bridges": 46, "oxygens_on_one_Si": 4, "O_O_bonds": 0}, "structure_from_the_learned_potentials": {"cell_angstrom": [10.5, 10.5, 30.0], "elements": "O O Si O O O O O O Si Si O Si Si Si O O O Si O O O Si O O O Si Si O O Si O O O Si O Si O O Si O O O O O Si O Si O Si Si O O Si Si Si O O O O O Si O O O O Si Si O O O O Hf O O Hf Hf O O Hf O O O Hf O O O O O O O O O Hf O O O Hf Hf O O Hf O Hf O O Hf O Hf O Hf O O O Hf O Hf Hf O O O O O Hf Hf O Hf Hf Hf Hf O O O O O O Hf O O O O Hf O O Te O O O O O O O Cs Cs O Te Cs O Te Cs Te O", "tags": "011110111000001011111011111000010110111000100010011000110110111011010101211221211111222112112222112221111222212121111222221121121111112211222222111111111111111111", "positions_angstrom": [[4.499, 5.243, 7.933], [1.973, 2.461, 9.498], [6.001, 4.543, 11.769], [6.137, 8.508, 13.435], [1.773, 9.636, 11.492], [5.368, 9.921, 7.763], [7.337, 4.852, 12.62], [8.826, 0.326, 9.74], [10.028, 5.128, 12.482], [0.792, 3.009, 8.583], [7.914, 2.068, 6.309], [8.447, 5.785, 8.442], [2.76, 0.124, 5.569], [0.438, 2.083, 5.799], [7.881, 6.903, 9.432], [2.792, 8.955, 5.155], [1.449, 3.293, 12.076], [8.643, 8.304, 9.179], [1.11, 4.76, 12.77], [8.282, 6.52, 10.964], [9.666, 9.154, 11.566], [0.823, 3.657, 5.414], [3.199, 10.205, 11.028], [6.025, 1.198, 9.795], [7.056, 9.13, 10.992], [8.062, 2.279, 11.191], [2.503, 2.711, 10.981], [3.788, 9.513, 7.956], [1.086, 4.467, 7.865], [6.609, 2.054, 5.304], [2.963, 7.455, 5.986], [6.29, 7.081, 9.056], [4.731, 3.863, 5.679], [5.71, 2.958, 11.913], [5.176, 5.922, 9.257], [4.02, 1.155, 5.15], [3.478, 5.486, 11.34], [2.042, 5.878, 11.932], [4.41, 9.479, 11.85], [8.201, 5.135, 6.985], [9.337, 1.757, 5.556], [6.716, 5.608, 6.416], [0.004, 1.13, 11.515], [8.079, 3.522, 7.013], [2.84, 0.066, 7.188], [6.01, 0.874, 8.178], [6.036, 4.856, 10.175], [5.057, 2.26, 5.836], [9.622, 5.495, 6.215], [9.388, 1.669, 10.473], [6.541, 1.725, 11.263], [3.342, 8.028, 7.463], [1.396, 0.926, 5.108], [5.08, 5.308, 6.404], [0.347, 10.142, 12.183], [8.592, 5.87, 12.407], [7.493, 1.018, 7.5], [3.238, 1.319, 11.406], [4.737, 5.392, 12.419], [1.676, 6.366, 6.003], [3.942, 6.484, 10.16], [6.008, 9.511, 12.173], [9.946, 2.847, 9.499], [4.261, 6.503, 5.605], [3.449, 9.793, 9.506], [1.586, 4.784, 14.259], [0.707, 5.04, 6.352], [8.574, 9.368, 10.395], [0.707, 1.94, 7.381], [3.496, 3.971, 10.763], [5.08, 1.998, 7.449], [6.368, 0.587, 12.418], [9.028, 4.714, 23.353], [5.599, 10.224, 21.094], [7.439, 10.322, 19.055], [3.776, 2.127, 24.458], [7.276, 2.128, 24.46], [0.177, 10.183, 18.965], [5.525, 6.076, 24.833], [0.157, 0.817, 20.745], [5.203, 5.076, 21.003], [2.516, 4.049, 17.295], [2.122, 0.24, 21.076], [5.646, 8.964, 19.118], [0.272, 8.85, 23.077], [9.029, 3.272, 24.882], [3.776, 8.849, 23.074], [7.162, 2.381, 19.258], [6.372, 6.535, 15.496], [3.78, 6.128, 22.874], [7.45, 4.853, 18.895], [9.056, 2.167, 20.865], [7.27, 8.848, 23.075], [9.021, 9.962, 23.36], [7.274, 6.13, 22.874], [9.022, 0.828, 24.832], [0.182, 4.962, 19.054], [0.188, 6.244, 20.732], [5.524, 9.966, 23.363], [7.28, 3.599, 23.066], [2.025, 3.269, 24.876], [8.978, 8.744, 18.2], [9.076, 2.703, 17.585], [5.63, 3.733, 19.677], [9.005, 10.198, 21.265], [0.276, 6.13, 22.873], [5.529, 4.716, 23.351], [5.525, 0.831, 24.839], [0.273, 7.373, 24.463], [3.705, 2.828, 19.634], [3.774, 7.374, 24.463], [4.391, 8.128, 20.296], [9.02, 8.518, 24.887], [7.252, 7.777, 18.989], [7.726, 1.267, 17.542], [1.992, 4.808, 21.139], [9.088, 3.658, 19.481], [0.274, 2.126, 24.456], [2.024, 6.074, 24.829], [3.778, 3.598, 23.064], [2.024, 0.827, 24.83], [0.272, 0.879, 22.873], [5.008, 7.137, 17.933], [7.353, 0.981, 20.819], [7.271, 7.373, 24.464], [9.947, 7.692, 19.646], [1.943, 3.87, 19.292], [2.024, 9.961, 23.358], [6.81, 6.301, 17.668], [3.526, 6.521, 20.886], [0.686, 2.399, 19.567], [5.216, 4.618, 17.646], [2.585, 9.823, 17.235], [5.643, 2.288, 21.16], [3.782, 0.879, 22.875], [2.024, 8.517, 24.885], [4.012, 1.096, 20.791], [9.2, 4.878, 21.189], [7.272, 0.879, 22.876], [0.276, 3.599, 23.062], [5.521, 8.52, 24.892], [2.028, 4.713, 23.351], [9.025, 6.076, 24.831], [5.527, 3.274, 24.877], [3.668, 5.661, 17.231], [4.489, 0.343, 18.886], [8.385, 7.335, 16.798], [2.97, 5.842, 18.981], [0.476, 10.091, 13.731], [0.395, 8.23, 17.212], [5.947, 1.632, 16.693], [1.81, 7.424, 21.056], [2.521, 8.08, 14.264], [10.153, 5.153, 16.119], [8.575, 6.912, 13.68], [7.44, 7.952, 14.875], [4.1, 3.167, 14.491], [5.468, 9.465, 16.994], [1.537, 8.857, 18.553], [0.632, 1.3, 15.878], [4.363, 0.469, 16.963], [8.719, 10.245, 16.808]]}, "structure_after_r2SCAN": {"cell_angstrom": [10.5, 10.5, 30.0], "elements": "O O Si O O O O O O Si Si O Si Si Si O O O Si O O O Si O O O Si Si O O Si O O O Si O Si O O Si O O O O O Si O Si O Si Si O O Si Si Si O O O O O Si O O O O Si Si O O O O Hf O O Hf Hf O O Hf O O O Hf O O O O O O O O O Hf O O O Hf Hf O O Hf O Hf O O Hf O Hf O Hf O O O Hf O Hf Hf O O O O O Hf Hf O Hf Hf Hf Hf O O O O O O Hf O O O O Hf O O Te O O O O O O O Cs Cs O Te Cs O Te Cs Te O", "tags": "011110111000001011111011111000010110111000100010011000110110111011010101211221211111222112112222112221111222212121111222221121121111112211222222111111111111111111", "positions_angstrom": [[4.499, 5.243, 7.933], [1.977, 2.469, 9.494], [6.026, 4.498, 11.758], [6.2, 8.417, 13.34], [1.78, 9.587, 11.521], [5.368, 9.921, 7.763], [7.374, 4.806, 12.582], [8.855, 0.313, 9.675], [10.044, 5.118, 12.417], [0.792, 3.009, 8.583], [7.914, 2.068, 6.309], [8.447, 5.785, 8.442], [2.76, 0.124, 5.569], [0.438, 2.083, 5.799], [7.877, 6.9, 9.433], [2.792, 8.955, 5.155], [1.436, 3.258, 12.069], [8.643, 8.287, 9.13], [1.099, 4.713, 12.781], [8.275, 6.54, 10.971], [9.67, 9.133, 11.502], [0.823, 3.657, 5.414], [3.197, 10.161, 11.033], [6.029, 1.188, 9.793], [7.058, 9.141, 10.913], [8.083, 2.214, 11.195], [2.501, 2.678, 10.989], [3.788, 9.513, 7.956], [1.086, 4.467, 7.865], [6.609, 2.054, 5.304], [2.963, 7.455, 5.986], [6.281, 7.059, 9.069], [4.731, 3.863, 5.679], [5.733, 2.917, 11.924], [5.176, 5.893, 9.272], [4.02, 1.155, 5.15], [3.5, 5.444, 11.376], [2.077, 5.83, 11.995], [4.427, 9.443, 11.822], [8.201, 5.135, 6.985], [9.337, 1.757, 5.556], [6.716, 5.608, 6.416], [0.041, 1.094, 11.446], [8.079, 3.522, 7.013], [2.84, 0.066, 7.188], [6.01, 0.874, 8.178], [6.046, 4.812, 10.162], [5.057, 2.26, 5.836], [9.622, 5.495, 6.215], [9.402, 1.642, 10.441], [6.554, 1.681, 11.271], [3.342, 8.028, 7.463], [1.396, 0.926, 5.108], [5.08, 5.308, 6.404], [0.335, 10.115, 12.147], [8.606, 5.855, 12.399], [7.493, 1.018, 7.5], [3.222, 1.276, 11.391], [4.783, 5.358, 12.418], [1.676, 6.366, 6.003], [3.943, 6.435, 10.182], [6.026, 9.463, 12.132], [9.942, 2.844, 9.487], [4.261, 6.503, 5.605], [3.423, 9.768, 9.499], [1.502, 4.702, 14.291], [0.707, 5.04, 6.352], [8.58, 9.362, 10.334], [0.707, 1.94, 7.381], [3.511, 3.928, 10.804], [5.08, 1.998, 7.449], [6.381, 0.534, 12.413], [8.892, 4.821, 23.4], [5.463, 10.319, 21.127], [7.322, 10.408, 19.081], [3.64, 2.234, 24.506], [7.14, 2.235, 24.508], [0.03, 10.303, 19.001], [5.39, 6.183, 24.881], [0.017, 0.922, 20.801], [5.057, 5.18, 21.034], [2.403, 4.142, 17.362], [1.988, 0.346, 21.11], [5.515, 9.06, 19.118], [0.136, 8.957, 23.124], [8.893, 3.378, 24.93], [3.64, 8.956, 23.121], [7.03, 2.468, 19.303], [6.329, 6.549, 15.484], [3.644, 6.235, 22.922], [7.319, 4.944, 18.933], [8.914, 2.265, 20.919], [7.135, 8.955, 23.123], [8.885, 10.069, 23.408], [7.138, 6.236, 22.922], [8.886, 0.935, 24.88], [0.06, 5.073, 19.101], [0.056, 6.356, 20.775], [5.388, 10.073, 23.41], [7.145, 3.706, 23.114], [1.889, 3.376, 24.924], [8.846, 8.852, 18.216], [8.957, 2.806, 17.622], [5.493, 3.818, 19.743], [8.871, 10.298, 21.305], [0.141, 6.237, 22.921], [5.393, 4.823, 23.399], [5.389, 0.938, 24.887], [0.137, 7.48, 24.51], [3.562, 2.925, 19.705], [3.639, 7.481, 24.51], [4.254, 8.226, 20.284], [8.884, 8.624, 24.935], [7.123, 7.875, 18.964], [7.611, 1.376, 17.585], [1.86, 4.93, 21.182], [8.972, 3.753, 19.544], [0.139, 2.233, 24.504], [1.888, 6.181, 24.877], [3.643, 3.705, 23.112], [1.889, 0.934, 24.877], [0.136, 0.986, 22.921], [4.898, 7.197, 17.951], [7.218, 1.066, 20.862], [7.135, 7.48, 24.512], [9.83, 7.802, 19.655], [1.813, 3.974, 19.352], [1.888, 10.068, 23.405], [6.7, 6.362, 17.688], [3.39, 6.642, 20.944], [0.543, 2.52, 19.643], [5.08, 4.696, 17.681], [2.392, 10.063, 17.312], [5.511, 2.389, 21.216], [3.646, 0.986, 22.923], [1.888, 8.624, 24.933], [3.88, 1.194, 20.842], [9.068, 4.987, 21.225], [7.136, 0.986, 22.924], [0.141, 3.706, 23.11], [5.386, 8.627, 24.939], [1.892, 4.82, 23.399], [8.889, 6.183, 24.879], [5.391, 3.38, 24.925], [3.539, 5.752, 17.3], [4.396, 0.486, 18.916], [8.295, 7.403, 16.803], [2.844, 5.95, 19.036], [0.393, 10.089, 13.701], [0.295, 8.362, 17.227], [5.831, 1.714, 16.715], [1.677, 7.542, 21.099], [2.281, 8.092, 14.401], [10.109, 5.226, 16.191], [8.589, 6.844, 13.711], [7.44, 7.924, 14.864], [4.199, 3.373, 14.654], [5.244, 9.548, 17.004], [1.394, 9.005, 18.588], [0.465, 1.419, 15.805], [4.222, 0.597, 17.011], [8.584, 10.346, 16.828]]}, "run_times": ["melt and quench of 2 cells with the learned potential PET-MAD, 64 runs (162 atoms): 2,031 to 5,428 s each on 4 vCPUs (AMD EPYC, Intel Xeon).", "r²SCAN relaxation, 127 runs (162 atoms): 138 to 1,164 s each on 16 vCPUs (AMD EPYC, Intel Xeon).", "HSE06 single point, 4 runs (162 atoms): 661 to 1,314 s each on 16 vCPUs (AMD EPYC, Intel Xeon)."]}